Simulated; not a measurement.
{"formula": "ZnInAlF6", "space_group": "Imma", "property": "band gap", "method": {"name": "HSE06, without phonons or spin–orbit coupling, but for the values that name the coupling", "program": "dft", "known_error": "In our tests on ten ionic halides to which it gave 4 to 6 eV, HSE06 was 1.1 to 2.6 eV narrower than the measured band gap."}, "notes": ["HSE06's band edges were sought on its k-mesh, at points where the ground state's bands lie at or near their edges, and where its own levels pointed to a narrower gap. So a place that symmetry doesn't fix is usually taken from those bands, and is only rough.", "Coordinates of k are in the reciprocal axes of the conventional cell."], "values": {"band_gap_eV": 5.01, "gap_type": "indirect", "valence_top_at": "near k = (0, 0.67, 0)", "conduction_bottom_at": "near k = (0.25, 0, 1)", "least_direct_gap_eV": 5.1, "least_direct_gap_at": "near k = (0.17, 0, 1)", "band_gap_with_spin_orbit_eV": 4.98}, "structure": {"cell": {"a": 7.051, "b": 7.157, "c": 10.034}, "sites": [["Zn", "4a", 0, 0, 0], ["In", "4e", 0, 0.25, 0.6594], ["Al", "4c", 0.25, 0.25, 0.25], ["F", "4e", 0, 0.25, 0.2958], ["F", "4e", 0, 0.25, 0.9063], ["F", "16j", 0.2085, 0.0708, 0.1286]], "relaxed_in": "r²SCAN", "starting_structure": "a calculated one from the Alexandria database"}, "ground_state": {"method": "r²SCAN", "program": "dft", "energy_above_hull_meV_per_atom": 15, "band_gap_eV": 4.33, "magnetic_order": "none"}, "notes_on_the_results": {"notes": ["The gap with spin–orbit coupling is HSE06's, less the 0.03 eV that the coupling takes from the gap in r²SCAN on this structure."]}, "run_times": {"this_property": ["HSE06 single point with band energies (18 atoms, 3×3×3 k-mesh, bands at 7 k-points): 23 s on 16 vCPUs (AMD EPYC).", "r²SCAN+SOC single point with band energies (18 atoms, 48 k-points, with a search for the band edges over many further k-points): 12 s on 16 vCPUs (AMD EPYC).", "Together these used 9.3 vCPU-minutes.", "Of these, the runs added for a study of the band edges with spin–orbit coupling (methods run: r²SCAN+SOC) used 3.2 vCPU-minutes.", "A calculation may also rest on runs that weren't added for it."]}}